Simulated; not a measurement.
{"reaction": "NHI2 → NHI + I", "what": "Loss of I from diiodoamine as a radical, in the gas", "about": "Each species is calculated as one uncharged molecule in vacuum, in its lowest form found, whatever its form in a real solid, liquid or vapour. Molecules are chosen to fill series, and some have never been made.", "series": ["Loss of I from MHI2 as a radical, in the gas", "Loss of X from NHX2 as a radical, in the gas", "Loss of I from NIₙH₃₋ₙ as a radical, in the gas"], "method": {"program": "The DFT code, in Gaussian basis sets, with all electrons and scalar relativity (X2C).", "structures": "Shapes, conformers and spins were searched with the learned potential OrbMol-v2. The lowest few of each spin were then relaxed in PBE0-D3(BJ), which also gave the harmonic vibrations. That used x2c-TZVPPall on C and H, and the energies' basis on other atoms.", "energies": "Single points on those structures, each with a search for lower electronic states, in x2c-TZVPPall (quadruple zeta from K on) with added diffuse functions, and with no counterpoise correction. Open shells are unrestricted, and so is a singlet where that lowers it. Each species has the spin that is lowest in ωB97M-V, which is the main method. ωB97M(2) is a double hybrid.", "CCSD(T)": "On restricted Hartree–Fock orbitals, in x2c-TZVPPall, plus MP2's change on going to x2c-QZVPPall with added diffuse functions. Hf to Hg instead have cc-pwCVTZ-PP and cc-pwCVQZ-PP, with core potentials. The valence is correlated, with any shells just under it, and the rest is frozen. It isn't extrapolated to a complete basis.", "thermal_terms": "An ideal gas at 1 bar, of rigid rotors with PBE0-D3(BJ)'s unscaled harmonic vibrations. The entropy of modes under about 100 cm⁻¹ is damped by Grimme's formula. Only one conformer counts, so entropies and free energies of floppy molecules are rough. All the methods share these terms, and the spin–orbit shift.", "charges_and_bond_orders": "Intrinsic charges and spin populations come from the DFT code's own form of intrinsic atomic orbitals, and bond orders are Wiberg–Mayer indices in similar orbitals.", "spin_orbit_coupling": "Its shift is that of self-consistent two-component PBE0, in a triple-zeta basis with spin–orbit core potentials on heavy atoms. A light degenerate radical has its first-order lowering instead, and a free F, Cl or Br atom has its hydride's shift plus that lowering (an atom's from the DFT code's built-in PBE atom)."}, "check_against_measurements": "This reaction counts as unchecked, as the check had too few cases like it. On 36 measured main-group bond enthalpies (nearly all to H, halogens or alkyls, and none of them to Ga or In), ωB97M-V is off by a mean of 10 kJ/mol (3.1%), and passes the marks that were set beforehand.", "check_of_the_search": "Of 139 random reactions that were searched again, with 2.5 times the effort and other random starts, 0 of 263 species and 2 of 32 saddles came out over 4 kJ/mol lower. The largest fall in a barrier was 41 kJ/mol (13%). The reaction enthalpies moved by a mean of 0.1 kJ/mol (0.04%). That leaves out 1 whose repeat hadn't ended.", "products_less_reactants": {"enthalpy_at_298_K_kJ_per_mol": {"ωB97M-V": 127.2, "PBE0-D3(BJ)": 127.7, "r²SCAN-D4": 117.3, "ωB97M(2)": 139.0, "CCSD(T)": 135.6}, "agreement": "The 5 values agree on its sign. They span 22 kJ/mol, or 17% of ωB97M-V's.", "its_parts_kJ_per_mol": {"ωB97M-V electronic energy": 161.0, "spin–orbit shift": -27.8, "PBE0-D3(BJ) zero-point energy": -9.5, "heating to 298 K": 3.5}, "PBE0-D3(BJ)_entropy_at_298_K_J_per_mol_K": 128, "ωB97M-V_Gibbs_energy_at_1_bar_kJ_per_mol": {"298 K": 89, "500 K": 63, "700 K": 37}, "D3(BJ)_dispersion's_part_of_PBE0's_value_kJ_per_mol": 6.9}, "the_broken_bond_in_PBE0-D3(BJ)": {"ligand": "I", "distances_Å": {"N–I": 2.07}, "bond_order": 0.96, "relaxed_force_constant_N_per_m": 212, "ligand's_intrinsic_charge_e": 0.21, "ligand's_Bader_charge_e": 0.28, "electronic_energy_to_part_the_unrelaxed_fragments_kJ_per_mol": 166, "their_relaxation_afterwards_kJ_per_mol": {"the rest": -5, "the ligand": 0}}, "ceilings_on_the_rate": {"method": "A rough ceiling, as no path was searched: the equilibrium constant, times the rate at which the two products would rejoin if every collision of hard spheres 5 Å across did so, and at most kT/h. A barrier to rejoining, a change of spin or the need to line up makes the real rate lower, perhaps by powers of ten. It's the forward rate alone, in the high-pressure limit, so a small molecule at a reactor's pressure can be far slower, and a surface far faster. The rates aren't checked against measurements, and an error of 10 kJ/mol changes one 8-fold at 300 °C. The methods share their entropies, whose error can be tenfold too, and isn't in the spread.", "200 °C": {"log10_of_the_rate_per_s": {"ωB97M-V": 2.3, "PBE0-D3(BJ)": 2.3, "r²SCAN-D4": 3.4, "ωB97M(2)": 1.0, "CCSD(T)": 1.4}, "spread_across_methods_in_powers_of_ten": 2.4, "in_ωB97M-V": {"set_by": "the products' parting", "ΔH_kJ_per_mol": 128, "log10_of_the_prefactor_of_exp(−ΔH/RT)_per_s": 16.4}}, "300 °C": {"log10_of_the_rate_per_s": {"ωB97M-V": 4.8, "PBE0-D3(BJ)": 4.7, "r²SCAN-D4": 5.7, "ωB97M(2)": 3.7, "CCSD(T)": 4.0}, "spread_across_methods_in_powers_of_ten": 2.0, "in_ωB97M-V": {"set_by": "the products' parting", "ΔH_kJ_per_mol": 128, "log10_of_the_prefactor_of_exp(−ΔH/RT)_per_s": 16.4}}, "400 °C": {"log10_of_the_rate_per_s": {"ωB97M-V": 6.5, "PBE0-D3(BJ)": 6.4, "r²SCAN-D4": 7.2, "ωB97M(2)": 5.6, "CCSD(T)": 5.8}, "spread_across_methods_in_powers_of_ten": 1.7, "in_ωB97M-V": {"set_by": "the products' parting", "ΔH_kJ_per_mol": 128, "log10_of_the_prefactor_of_exp(−ΔH/RT)_per_s": 16.4}}}, "species": [{"species": "NHI2", "name": "diiodoamine", "formula": "HI2N", "spin": "singlet", "starts_relaxed": {"by the learned potential": 16, "by DFT, until clearly higher": 3}, "in_PBE0-D3(BJ)": {"bonds_to_the_centre": [{"ligand": "H", "count": 1, "distances_Å": {"N–H": 1.019}, "bond_order": 0.88, "relaxed_force_constant_N_per_m": 675, "ligand's_intrinsic_charge_e": 0.33}, {"ligand": "I", "count": 2, "distances_Å": {"N–I": 2.07}, "bond_order": 0.96, "relaxed_force_constant_N_per_m": 212, "ligand's_intrinsic_charge_e": 0.21}], "angles_degrees": {"H–N–I": [102], "I–N–I": [114]}, "centre's_charge_e": {"intrinsic": -0.75, "Bader": -0.96}, "dipole_moment_D": 0.97, "highest_filled_level_eV": -7.08, "orbital_gap_eV": 3.99, "zero_point_energy_kJ_per_mol": 40.2, "entropy_at_298_K_J_per_mol_K": 313, "strongest_harmonic_infrared_bands_[cm⁻¹,km/mol]": [[453, 5], [601, 3], [837, 28], [1212, 2], [3503, 46]], "atoms_Å": "N 0.000 0.000 0.000; H 0.780 -0.390 -0.527; I -1.175 0.829 -1.489; I -0.816 -1.678 0.896"}}, {"species": "NHI", "name": "hydridoiodonitrogen", "formula": "HIN", "spin": "doublet", "⟨S²⟩_in_ωB97M-V": 0.759, "starts_relaxed": {"by the learned potential": 8, "by DFT, until clearly higher": 3}, "in_PBE0-D3(BJ)": {"bonds_to_the_centre": [{"ligand": "H", "count": 1, "distances_Å": {"N–H": 1.027}, "bond_order": 0.89, "relaxed_force_constant_N_per_m": 647, "ligand's_intrinsic_charge_e": 0.32}, {"ligand": "I", "count": 1, "distances_Å": {"N–I": 1.994}, "bond_order": 1.29, "relaxed_force_constant_N_per_m": 276, "ligand's_intrinsic_charge_e": 0.31}], "angles_degrees": {"H–N–I": [103]}, "centre's_charge_e": {"intrinsic": -0.63, "Bader": -0.72}, "centre's_intrinsic_spin_population": 0.88, "dipole_moment_D": 1.4, "highest_filled_level_eV": -7.44, "orbital_gap_eV": 4.13, "zero_point_energy_kJ_per_mol": 30.8, "entropy_at_298_K_J_per_mol_K": 260, "strongest_harmonic_infrared_bands_[cm⁻¹,km/mol]": [[604, 5], [1118, 23], [3422, 14]], "atoms_Å": "N 0.000 0.000 0.000; H -0.296 -0.159 0.970; I 1.658 -1.099 -0.140"}}, {"species": "I", "name": "iodine atom", "formula": "I", "smiles": "[I]", "spin": "doublet", "⟨S²⟩_in_ωB97M-V": 0.753}], "run_times": ["search over shapes, conformers and spins, with the learned potential OrbMol-v2, 2 runs (3 to 4 atoms): 15 to 19 s each on 4 vCPUs (AMD EPYC).", "PBE0-D3(BJ) relaxations and vibrations, in the DFT code, 3 runs (1 to 4 atoms): 6 to 221 s each on 4 vCPUs (AMD EPYC).", "single points in four functionals, with PBE0's charges and bond orders, in the DFT code, 3 runs (1 to 4 atoms): 7 to 99 s each on 4 vCPUs (AMD EPYC).", "PBE0 single points without and with spin–orbit coupling, in the DFT code, 3 runs (1 to 4 atoms): 4 to 16 s each on 4 vCPUs (AMD EPYC).", "CCSD(T) in a triple-zeta basis, and MP2 in a quadruple-zeta one, in the DFT code (4 atoms): 19 s on 8 vCPUs (AMD EPYC).", "CCSD(T) in a triple-zeta basis, and MP2 in a quadruple-zeta one, in the DFT code, 2 runs (1 to 3 atoms): 5 to 26 s each on 4 vCPUs (AMD EPYC).", "PBE0-D3(BJ) single points of the two unrelaxed fragments, in the DFT code (3 atoms): 8 s on 4 vCPUs (AMD EPYC)."]}